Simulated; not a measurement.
{"formula": "YAgSeS", "space_group": "R-3m", "property": "band gap under pressure", "method": {"name": "r²SCAN, from cells of slightly less and more volume with the shape and atoms relaxed, at 0 K", "program": "dft", "known_error": "In our tests of r²SCAN on nine mostly stiff crystals without moments, the gap's dE/d ln V was on average 1.0 eV from the measured one and its dE/dP 7 meV per GPa, though a soft crystal's error per GPa can be many times that."}, "notes": ["The remaining notes are on the crystal's structure and ground state.", "r²SCAN puts Cu's and Ag's filled d levels too high, so such a compound's gap is typically 0.6 to 1.1 eV too narrow, and can close."], "values": {"gap_slope_with_pressure_meV_per_GPa": 28.4, "gap_slope_with_log_volume_eV": -1.91, "least_direct_gap_slope_with_log_volume_eV": -2.13, "hydrostatic_bulk_modulus_GPa": 67.4}, "structure": {"cell": {"a": 4.402, "c": 33.38}, "sites": [["Ag", "6c", 0, 0, 0.1903], ["Y", "6c", 0, 0, 0.3881], ["Se", "6c", 0, 0, 0.1086], ["S", "6c", 0, 0, 0.3029]], "relaxed_in": "r²SCAN", "starting_structure": "a calculated one from the Alexandria database"}, "ground_state": {"method": "r²SCAN", "program": "dft", "energy_above_hull_meV_per_atom": 58, "band_gap_eV": 1.95, "magnetic_order": "none"}, "notes_on_the_results": {"notes": ["With 2% less and more volume (steps of 0.02 in ln V), and the shape and atoms relaxed, the pressure changes by +1.41 and −1.29 GPa, which is a bulk modulus of 67.4 GPa. Each 1% of volume changes a by 0.32% and c by 0.37%.", "The r²SCAN gap changes by +39 meV when squeezed and by −38 meV when stretched, so dE/d ln V is −1.91 eV and dE/dP is 28.4 meV per GPa.", "The least direct gap changes by +43 meV when squeezed and by −42 meV when stretched, so its dE/d ln V is −2.13 eV and its dE/dP is 31.6 meV per GPa."]}, "run_times": {"this_property": ["r²SCAN relaxation in a fixed cell, 5 runs (8 atoms, 338 k-points): from 10 s (2 steps) to 20 s (5 steps) on 16 vCPUs (Intel Xeon), summing to 77 s.", "r²SCAN single point with band energies, 3 runs (8 atoms, bands at 24 k-points): from 6 s (64 k-points) to 8 s (50 k-points) on 4 vCPUs (Intel Xeon), summing to 22 s.", "Together these used 22 vCPU-minutes."]}}